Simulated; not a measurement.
{"material": "amorphous SiO₂/largely crystalline HfO₂ with an oxide layer of 75% Ga and 25% Eu", "family": "dipole layers between amorphous silica and largely crystalline hafnia", "design": {"dopant": "Eu", "codopant": "Ga", "share": 75}, "added_cations_1e14_per_cm2": {"Eu": 1.81, "Ga": 5.44}, "method": "Learned potentials made this structure. NEP89 quenched the two films, and PET-MAD relaxed them, and then, with every mass set to 25 u, melted the middle of the stack at 5000 K, held it at 3200 K for 4.5 ps, cooled it to 1400 K in 9 ps and then to 100 K, and relaxed it. r²SCAN in VASP at 420 eV (PAW, Γ point, dipole correction) then relaxed it for up to 12 steps, towards 0.12 eV/Å. Atoms tagged 0 stayed where the potentials put them, and those tagged 2 moved as one body. A threshold shift is the vacuum step of a blank, which is the same stack with a layer of HfO₂, less this stack's. The learned potential is poor for open 4f shells, so it melted Y in place of Eu, and only the DFT relaxation tells the two apart. There Eu is trivalent, with its 4f electrons held in the core, so their levels are left out of the gap. Our DFT code has no PAW file of Eu, Gd or Yb with 4f in the core, so VASP calculated these cells. The undoped ones are our DFT code's.", "check_against_measurements": "This method missed its check: for six elements, differences between mean shifts were 0.32 V off, where 0.25 was allowed and predicting no change gives 0.44. That supports a large change's direction, and not its size. The other quantities are unchecked. No measured shift was compared for Eu. No measured shift was compared for Ga.", "limits": "There is no silicon channel, gate metal or fixed charge, and the layer was put at the interface by hand. The potentials have no explicit long-range electrostatics. PET-MAD's energies favour large dipoles more than r²SCAN's do, so it probably exaggerates differences between layers. The slab's free faces can set its gap. The melt's height is fixed by an assumed volume for each oxide, which the added thickness mostly repeats.", "note": "This is one small glass. Its step scatters from glass to glass by 0.6 to 1.2 V, depending on the layer, so only the mean of many is a prediction. A state's shares are of its weight inside VASP's PAW spheres, and another division would give other shares.", "zero_of_the_shifts": "The blank only adds HfO₂ to HfO₂, which should shift nothing, yet its vacuum step lies 0.26 ± 0.05 V from that of the stack with no layer, for an unknown cause. So the zero of these shifts is unsure by about that much, and those from the blank were mostly more negative than the measured ones. This layer's mean shift is negative from the blank and positive from the stack with no layer, so the calculation doesn't show which way it moves a threshold.", "threshold_shift_of_all_cells_V": {"mean": -0.096, "standard_error": 0.076, "cells": 128, "mean_from_the_stack_with_no_layer": 0.169}, "r2SCAN": {"vacuum_step_hafnia_less_silica_eV": -1.981, "slab_gap_eV": 3.857, "highest_filled_state_shares": {"Si": 0.01, "O": 0.94, "Hf": 0.02, "Ga": 0.02, "Eu": 0.01}, "lowest_empty_state_shares": {"Si": 0.02, "O": 0.36, "Hf": 0.21, "Ga": 0.37, "Eu": 0.04}, "threshold_shift_V": 0.473, "largest_force_left_eV_per_angstrom": 0.22, "dopants": {"Eu": {"effective_coordination_number": 5.04, "oxygen_bond_angstrom": 2.294, "share_of_its_oxygens_on_Si": 0.2, "share_of_its_oxygens_on_Hf": 0.8}, "Ga": {"effective_coordination_number": 4.45, "oxygen_bond_angstrom": 1.916, "share_of_its_oxygens_on_Si": 0.35, "share_of_its_oxygens_on_Hf": 0.6}}, "Si_O_Si_bridges": 44, "oxygens_on_one_Si": 8, "O_O_bonds": 0}, "structure_from_the_learned_potentials": {"cell_angstrom": [10.5, 10.5, 29.0], "elements": "Si O O O O O O Si O Si O O Si O Si Si O O O O O O O Si O Si Si Si O Si O O Si O Si O O O Si Si O O O O O O Si Si O O O O O O Si Si O O O O O Si Si O O O O Si O Si O Si O Hf Hf O Hf Hf Hf O O Hf Hf O O Hf Hf O Hf O O O O O O O Hf O Hf Hf O O O Hf O O O O O O Hf O O Hf O O O Hf O O O Hf O O O Hf O Hf O O O O O O O Hf Hf O Hf Hf O O O O Ga O O O Eu Ga Ga O O Eu O Ga O O O Ga Ga O O O", "tags": "00010101010100010110011010101001110000010110100111100011001011001011111012222121222122121121212221111221221122111111122222211221112121211221211111111111111111111111", "positions_angstrom": [[4.192, 7.309, 6.472], [10.113, 2.678, 7.148], [5.676, 0.878, 5.35], [9.11, 6.82, 18.004], [7.445, 2.252, 6.856], [4.354, 8.563, 12.89], [2.158, 2.069, 6.627], [5.344, 9.327, 11.894], [2.629, 6.923, 6.245], [1.552, 1.116, 12.338], [1.363, 6.406, 8.573], [2.994, 6.518, 13.765], [7.486, 5.762, 8.807], [6.693, 7.176, 8.694], [5.198, 10.013, 6.169], [8.091, 0.389, 9.909], [8.448, 8.192, 6.606], [7.614, 5.236, 10.283], [8.902, 3.235, 11.261], [10.499, 6.681, 6.205], [5.989, 3.708, 5.482], [3.832, 3.533, 9.801], [2.138, 5.78, 11.242], [3.377, 1.341, 7.422], [9.597, 8.664, 12.594], [1.363, 6.176, 6.945], [8.449, 9.776, 12.749], [5.959, 2.256, 6.232], [4.866, 0.42, 11.918], [1.162, 3.162, 7.308], [6.44, 9.789, 7.19], [8.592, 5.549, 12.615], [1.003, 6.328, 10.2], [8.782, 0.323, 11.434], [8.837, 1.728, 7.453], [5.156, 6.067, 6.113], [8.263, 9.516, 9.009], [6.666, 4.734, 7.852], [5.213, 7.354, 9.31], [2.771, 5.311, 12.704], [4.788, 8.552, 5.566], [5.808, 3.179, 11.152], [4.963, 5.858, 10.006], [4.737, 2.256, 7.332], [6.612, 0.841, 10.323], [1.644, 3.34, 8.864], [6.424, 5.077, 6.258], [5.947, 1.631, 11.599], [8.796, 0.27, 14.006], [4.65, 6.574, 15.888], [4.242, 4.787, 12.254], [8.926, 6.031, 8.123], [8.643, 1.626, 9.06], [3.774, 10.405, 6.838], [4.761, 4.408, 10.779], [8.885, 4.831, 11.216], [4.245, 7.67, 8.07], [7.83, 5.786, 5.758], [5.233, 8.548, 10.445], [1.404, 4.589, 6.622], [10.21, 5.408, 10.475], [0.645, 8.795, 12.027], [8.938, 6.659, 6.613], [8.978, 0.225, 6.841], [0.262, 1.955, 12.893], [2.813, 1.052, 8.92], [0.746, 7.856, 10.718], [2.637, 2.464, 9.771], [2.254, 2.076, 11.256], [3.116, 8.134, 13.863], [1.646, 8.525, 13.256], [8.029, 9.513, 7.398], [2.564, 1.629, 17.701], [9.492, 1.34, 23.223], [4.244, 9.173, 22.122], [0.745, 7.734, 23.646], [5.992, 1.338, 23.224], [0.812, 2.84, 18.109], [9.492, 6.589, 23.222], [0.886, 7.423, 16.671], [2.494, 8.056, 21.83], [7.741, 9.176, 22.125], [2.493, 6.586, 23.219], [5.916, 4.238, 17.747], [0.739, 5.293, 23.589], [0.743, 3.922, 22.12], [9.507, 5.543, 19.516], [7.738, 5.296, 23.596], [2.517, 0.163, 19.494], [0.53, 2.16, 15.771], [7.744, 2.488, 23.649], [6.923, 9.272, 12.479], [5.993, 2.808, 21.834], [6.088, 9.388, 17.974], [7.744, 7.737, 23.65], [4.242, 7.734, 23.648], [7.741, 3.926, 22.123], [9.98, 4.468, 17.69], [4.194, 2.839, 18.257], [7.625, 2.66, 18.183], [0.742, 9.438, 19.992], [2.493, 2.806, 21.828], [4.24, 2.485, 23.648], [7.737, 8.202, 18.526], [7.738, 0.047, 23.598], [9.481, 0.087, 21.638], [10.348, 4.962, 14.776], [2.387, 9.371, 17.93], [0.745, 2.484, 23.647], [2.488, 0.082, 21.637], [2.466, 5.487, 19.538], [7.712, 9.47, 20.059], [4.331, 4.15, 19.931], [6.2, 5.578, 16.16], [0.828, 1.45, 19.602], [6.586, 4.187, 14.714], [7.73, 1.385, 19.708], [0.743, 9.172, 22.121], [9.491, 8.061, 21.834], [5.988, 0.086, 21.638], [0.739, 0.044, 23.591], [4.242, 3.924, 22.121], [2.489, 5.332, 21.636], [5.878, 1.702, 18.099], [2.495, 4.173, 17.996], [5.993, 6.586, 23.222], [5.987, 5.335, 21.636], [5.876, 0.212, 19.53], [0.868, 6.709, 19.356], [0.674, 4.146, 19.945], [4.243, 0.043, 23.593], [7.798, 4.182, 19.68], [5.994, 8.059, 21.834], [4.234, 9.471, 19.996], [9.48, 5.336, 21.637], [5.972, 5.593, 19.472], [9.55, 0.336, 19.522], [9.492, 2.81, 21.834], [2.493, 1.337, 23.221], [10.055, 6.065, 16.363], [4.242, 5.292, 23.592], [4.09, 6.594, 19.117], [7.661, 6.729, 19.99], [9.489, 1.811, 17.962], [9.241, 1.582, 15.404], [6.818, 1.77, 13.014], [4.647, 1.964, 15.638], [6.366, 6.806, 17.833], [2.93, 0.637, 15.599], [6.238, 2.357, 14.839], [0.736, 8.369, 18.269], [7.607, 1.951, 16.149], [3.367, 8.935, 15.276], [4.261, 8.094, 17.36], [8.107, 6.167, 15.564], [8.862, 2.022, 12.564], [2.034, 4.088, 13.415], [2.448, 0.838, 13.616], [0.986, 10.31, 11.554], [0.588, 3.358, 14.189], [8.393, 4.805, 14.214], [9.494, 9.372, 18.105], [8.984, 3.0, 14.16], [4.109, 1.481, 19.741]]}, "structure_after_r2SCAN": {"cell_angstrom": [10.5, 10.5, 29.0], "elements": "Si O O O O O O Si O Si O O Si O Si Si O O O O O O O Si O Si Si Si O Si O O Si O Si O O O Si Si O O O O O O Si Si O O O O O O Si Si O O O O O Si Si O O O O Si O Si O Si O Hf Hf O Hf Hf Hf O O Hf Hf O O Hf Hf O Hf O O O O O O O Hf O Hf Hf O O O Hf O O O O O O Hf O O Hf O O O Hf O O O Hf O O O Hf O Hf O O O O O O O Hf Hf O Hf Hf O O O O Ga O O O Eu Ga Ga O O Eu O Ga O O O Ga Ga O O O", "tags": "00010101010100010110011010101001110000010110100111100011001011001011111012222121222122121121212221111221221122111111122222211221112121211221211111111111111111111111", "positions_angstrom": [[4.192, 7.309, 6.472], [10.113, 2.678, 7.148], [5.676, 0.878, 5.35], [9.054, 6.466, 17.886], [7.445, 2.252, 6.856], [4.262, 8.482, 12.799], [2.158, 2.069, 6.627], [5.288, 9.284, 11.868], [2.629, 6.923, 6.245], [1.495, 1.04, 12.234], [1.363, 6.406, 8.573], [2.845, 6.421, 13.641], [7.486, 5.762, 8.807], [6.693, 7.176, 8.694], [5.198, 10.013, 6.169], [8.074, 0.384, 9.896], [8.448, 8.192, 6.606], [7.582, 5.176, 10.261], [8.876, 3.185, 11.303], [10.499, 6.681, 6.205], [5.989, 3.708, 5.482], [3.849, 3.498, 9.803], [2.094, 5.569, 11.178], [3.377, 1.341, 7.422], [9.532, 8.591, 12.499], [1.363, 6.176, 6.945], [8.384, 9.694, 12.738], [5.959, 2.256, 6.232], [4.812, 0.373, 11.854], [1.162, 3.162, 7.308], [6.44, 9.789, 7.19], [8.522, 5.504, 12.588], [0.988, 6.226, 10.176], [8.706, 0.281, 11.446], [8.837, 1.728, 7.453], [5.156, 6.067, 6.113], [8.263, 9.516, 9.009], [6.666, 4.734, 7.852], [5.213, 7.354, 9.31], [2.736, 5.155, 12.647], [4.788, 8.552, 5.566], [5.813, 3.143, 11.147], [4.958, 5.855, 10.003], [4.737, 2.256, 7.332], [6.582, 0.818, 10.275], [1.644, 3.34, 8.864], [6.424, 5.077, 6.258], [5.903, 1.582, 11.552], [8.744, 0.109, 14.038], [4.511, 6.246, 15.734], [4.252, 4.75, 12.233], [8.926, 6.031, 8.123], [8.643, 1.626, 9.06], [3.774, 10.405, 6.838], [4.784, 4.392, 10.758], [8.848, 4.778, 11.196], [4.245, 7.67, 8.07], [7.83, 5.786, 5.758], [5.226, 8.552, 10.411], [1.404, 4.589, 6.622], [10.159, 5.354, 10.439], [0.588, 8.732, 11.975], [8.938, 6.659, 6.613], [8.978, 0.225, 6.841], [0.2, 1.818, 12.864], [2.813, 1.052, 8.92], [0.78, 7.743, 10.73], [2.635, 2.46, 9.754], [2.141, 2.075, 11.198], [3.029, 8.012, 13.761], [1.56, 8.513, 13.241], [8.029, 9.513, 7.398], [2.432, 1.273, 17.607], [9.396, 0.89, 23.0], [4.149, 8.724, 21.9], [0.65, 7.285, 23.424], [5.897, 0.889, 23.001], [0.716, 2.472, 17.934], [9.396, 6.14, 22.999], [0.828, 7.062, 16.516], [2.398, 7.607, 21.607], [7.646, 8.727, 21.903], [2.398, 6.137, 22.996], [5.834, 3.895, 17.574], [0.644, 4.844, 23.366], [0.648, 3.473, 21.898], [9.413, 5.151, 19.337], [7.642, 4.846, 23.373], [2.408, -0.191, 19.31], [0.533, 1.962, 15.688], [7.648, 2.039, 23.427], [6.845, 9.207, 12.493], [5.898, 2.359, 21.611], [6.038, 9.052, 17.786], [7.649, 7.288, 23.427], [4.147, 7.285, 23.425], [7.646, 3.476, 21.901], [9.853, 4.088, 17.521], [4.12, 2.437, 17.985], [7.537, 2.303, 18.044], [0.627, 9.013, 19.803], [2.398, 2.357, 21.606], [4.145, 2.036, 23.425], [7.637, 7.805, 18.348], [7.643, -0.403, 23.375], [9.386, -0.362, 21.416], [10.338, 4.815, 14.576], [2.237, 9.07, 17.75], [0.65, 2.035, 23.424], [2.393, -0.367, 21.414], [2.389, 5.052, 19.342], [7.622, 9.058, 19.867], [4.23, 3.722, 19.72], [6.063, 5.272, 16.017], [0.666, 1.034, 19.391], [6.424, 3.976, 14.52], [7.7, 0.982, 19.517], [0.648, 8.723, 21.899], [9.396, 7.611, 21.612], [5.893, -0.364, 21.415], [0.644, -0.406, 23.368], [4.147, 3.474, 21.898], [2.394, 4.882, 21.414], [5.826, 1.356, 17.999], [2.387, 3.786, 17.779], [5.898, 6.137, 23.0], [5.892, 4.886, 21.413], [5.787, -0.175, 19.341], [0.792, 6.275, 19.18], [0.586, 3.717, 19.745], [4.148, -0.406, 23.371], [7.708, 3.779, 19.525], [5.898, 7.61, 21.612], [4.14, 9.052, 19.764], [9.385, 4.886, 21.414], [5.858, 5.198, 19.294], [9.443, -0.09, 19.307], [9.397, 2.361, 21.612], [2.398, 0.888, 22.998], [9.972, 5.732, 16.234], [4.147, 4.843, 23.37], [3.993, 6.173, 18.976], [7.559, 6.319, 19.811], [9.382, 1.372, 17.624], [9.164, 1.397, 15.461], [6.738, 1.639, 12.993], [4.477, 1.859, 15.741], [6.243, 6.457, 17.692], [2.711, 0.402, 15.49], [6.075, 2.168, 14.783], [0.634, 7.98, 18.109], [7.429, 1.766, 16.034], [3.319, 8.74, 15.191], [4.14, 7.788, 17.251], [8.006, 5.857, 15.515], [8.795, 1.937, 12.578], [2.096, 3.896, 13.396], [2.469, 0.749, 13.449], [0.929, 10.233, 11.456], [0.598, 3.198, 14.132], [8.266, 4.602, 14.098], [9.372, 8.988, 17.891], [8.923, 2.836, 14.208], [4.024, 1.054, 19.497]]}, "run_times": ["melt and quench of 2 cells with the learned potential PET-MAD, 64 runs (164 atoms): 3,142 to 5,667 s each on 4 vCPUs (AMD EPYC).", "r²SCAN relaxation in VASP, 128 runs (164 atoms): 1,102 to 7,473 s each on 16 vCPUs (AMD EPYC, Intel Xeon).", "HSE06 single point in VASP, 4 runs (164 atoms): 1,458 to 1,995 s each on 16 vCPUs (AMD EPYC, Intel Xeon)."]}